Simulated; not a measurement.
{"formula": "CaNbRu2", "space_group": "P4/mmm", "property": "relaxed structure and formation energy", "method": {"name": "r²SCAN", "program": "dft", "known_error": "On alloys and other crystals with few anions or none in our tests, it missed measured formation enthalpies by 0.05 eV per atom and volumes by 1.5% on average. Its competing phases and elements may have used any of our builds. Put on one zero, their energies agreed within 0.13 meV per atom in nine of ten, but about one magnetic run in fifty ended in another state."}, "notes": ["A learned potential took the relaxation's first steps, and DFT finished it. No distortion of lower symmetry was looked for, except any that an order of spins or orbitals brings, so the crystal may be unstable against one.", "The hull is built from a list of measured and predicted phases of these elements, in the same method. Most of those were relaxed by a learned potential and then loosely by DFT, which in a few left the potential's cell as it was.", "In our tests the cohesive energies of 22 transition metals missed by 0.4 eV per atom on average, and a compound carries its elements' errors in proportion.", "The states at the Fermi level are averaged over about 0.1 eV."], "structure": {"cell": {"a": 3.192, "c": 6.914}, "sites": [["Ca", "1a", 0, 0, 0], ["Nb", "1b", 0, 0, 0.5], ["Ru", "2h", 0.5, 0.5, 0.2908]], "relaxed_in": "r²SCAN", "before_relaxation": {"source": "a calculated one from the Alexandria database", "space_group": "P4/mmm", "cell": {"a": 3.217, "c": 6.94}, "sites": [["Ca", "1a", 0, 0, 0], ["Nb", "1b", 0, 0, 0.5], ["Ru", "2h", 0.5, 0.5, 0.289]]}}, "values": {"formation_energy_eV_per_atom": -0.138, "energy_above_hull_meV_per_atom": 56, "cohesive_energy_eV_per_atom": 5.42, "band_gap_eV": 0.0, "states_at_fermi_level_per_eV_per_atom": 0.36, "unenhanced_sommerfeld_coefficient_mJ_per_K2_per_mol_of_atoms": 0.85, "density_g_per_cm3": 7.9, "volume_Å3_per_atom": 17.61, "magnetic_order": "none", "dimensions_of_bonding": 3, "is_polar": false, "nearest_neighbours_Å": {"Nb–Ru": 2.68, "Ca–Ru": 3.02}, "neighbours": {"Ca": "8 Ru at 3.02 Å and 4 Ca at 3.19 Å", "Nb": "8 Ru at 2.68 Å and 4 Nb at 3.19 Å", "Ru": "4 Nb at 2.68 Å, 5 Ru (1 at 2.89 and 4 at 3.19 Å) and 4 Ca at 3.02 Å"}, "shortest_distances_of_other_pairs_Å": {"Ca–Nb": 3.46}, "lowest_mixture_of_other_formulas": [{"formula": "Nb3Ru5", "space_group": "Pbam", "share_of_atoms": 0.667, "formation_energy_eV_per_atom": -0.292, "structure_is_from": "our own calculations"}, {"formula": "Ca", "share_of_atoms": 0.25}, {"formula": "Ru", "share_of_atoms": 0.083}], "energy_above_that_mixture_meV_per_atom": 56}, "notes_on_the_results": {"notes": ["The formation energy is relative to fcc Ca, bcc Nb and hcp Ru.", "Another structure of this formula, one built by analogy with a form of MgNbRu₂, in space group Fm-3m, lies 172 meV per atom above the crystal.", "No lower state came from starting with parallel spins."]}, "run_times": {"relaxation_and_ground_state": ["The learned potential PET-MAD, first guess at the structure, which DFT may not use (4 atoms): 9 s on 4 vCPUs (AMD EPYC).", "r²SCAN single point, 4 runs (4 atoms): from 5 s (432 k-points, light settings) to 8 s (128 k-points, spin-polarised) on 4 vCPUs (AMD EPYC), summing to 27 s.", "r²SCAN relaxation (4 atoms, 512 k-points, 6 steps): 11 s on 4 vCPUs (AMD EPYC).", "r²SCAN relaxation (4 atoms, 3,072 k-points, 5 steps): 10 s on 16 vCPUs (AMD EPYC).", "r²SCAN single point with band energies (4 atoms, 576 k-points, bands at 288 k-points): 17 s on 4 vCPUs (AMD EPYC).", "Together these used 6.9 vCPU-minutes."]}}